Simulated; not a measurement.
{"formula": "C17H20O3", "space_group": "P-1", "property": "electric field gradients and quadrupole couplings", "method": {"name": "r²SCAN+rVV10", "program": "dft", "known_error": "In our tests on 74 crystals, 83 quadrupole couplings of various elements lay typically 10% from the measured ones, and within 25% four times in five, though small ones can be far off."}, "notes": ["The gradients are for atoms at rest. Vzz is the tensor's principal value of largest size. A coupling is the size of eQVzz/h, for the isotope's tabulated quadrupole moment Q (Stone, IAEA, INDC(NDS)-0833, 2021). A site's number counts its element's sites in the structure's order.", "Our tests had no ²H. Where water or a CH₃, NH₃ or NH₄ group turns, a measured coupling is an average, and can be far smaller.", "The remaining notes are on the crystal's structure and ground state.", "In a crystal of molecules, the gap in r²SCAN+rVV10 was typically 35 to 45% narrower than by G₀W₀ in our tests."], "caution": "Some of these results are doubtful; see the notes after them.", "structure": {"cell": {"a": 6.091, "b": 10.521, "c": 11.271, "alpha": 70.77, "beta": 83.77, "gamma": 79.46}, "sites": [["C", "2i", 0.0224, 0.1133, 0.2606], ["C", "2i", 0.0134, 0.9318, 0.8518], ["C", "2i", 0.0926, 0.3477, 0.098], ["C", "2i", 0.0845, 0.6538, 0.3867], ["C", "2i", 0.0813, 0.658, 0.5995], ["C", "2i", 0.1483, 0.2939, 0.4028], ["C", "2i", 0.1444, 0.2967, 0.6163], ["C", "2i", 0.1848, 0.218, 0.2011], ["C", "2i", 0.2018, 0.6348, 0.2701], ["C", "2i", 0.1754, 0.9974, 0.3507], ["C", "2i", 0.196, 0.6298, 0.4956], ["C", "2i", 0.2169, 0.0709, 0.0735], ["C", "2i", 0.2599, 0.2723, 0.5115], ["C", "2i", 0.2861, 0.2649, 0.2938], ["C", "2i", 0.3581, 0.1155, 0.153], ["C", "2i", 0.4048, 0.9954, 0.2745], ["C", "2i", 0.452, 0.3989, 0.8377], ["H", "2i", 0.0278, 0.3248, 0.0223], ["H", "2i", 0.0651, 0.0324, 0.8202], ["H", "2i", 0.0421, 0.5897, 0.8652], ["H", "2i", 0.1334, 0.8504, 0.6951], ["H", "2i", 0.1115, 0.9012, 0.3771], ["H", "2i", 0.144, 0.8608, 0.9096], ["H", "2i", 0.1731, 0.6421, 0.6814], ["H", "2i", 0.2239, 0.4103, 0.0582], ["H", "2i", 0.2011, 0.1425, 0.9781], ["H", "2i", 0.188, 0.0194, 0.4379], ["H", "2i", 0.2286, 0.2766, 0.7018], ["H", "2i", 0.2917, 0.9715, 0.0648], ["H", "2i", 0.2779, 0.4014, 0.8224], ["H", "2i", 0.373, 0.5907, 0.4989], ["H", "2i", 0.4374, 0.2334, 0.5127], ["H", "2i", 0.459, 0.8997, 0.2535], ["H", "2i", 0.4902, 0.6898, 0.0834], ["H", "2i", 0.5077, 0.1553, 0.1045], ["H", "2i", 0.4629, 0.9908, 0.6748], ["H", "2i", 0.4749, 0.4916, 0.8548], ["O", "2i", 0.108, 0.6439, 0.1772], ["O", "2i", 0.4247, 0.6107, 0.2764], ["O", "2i", 0.4815, 0.2821, 0.2794]], "relaxed_in": "r²SCAN+rVV10", "starting_structure": "a measured one from the Crystallography Open Database"}, "values": {"sites": {"C1": {"Vzz_1e21_V_per_m2": 0.75, "asymmetry": 0.94}, "C2": {"Vzz_1e21_V_per_m2": -0.68, "asymmetry": 0.98}, "C3": {"Vzz_1e21_V_per_m2": 0.98, "asymmetry": 0.53}, "C4": {"Vzz_1e21_V_per_m2": 2.32, "asymmetry": 0.69}, "C5": {"Vzz_1e21_V_per_m2": 3.25, "asymmetry": 0.12}, "C6": {"Vzz_1e21_V_per_m2": 2.84, "asymmetry": 0.3}, "C7": {"Vzz_1e21_V_per_m2": 3.31, "asymmetry": 0.11}, "C8": {"Vzz_1e21_V_per_m2": -0.43, "asymmetry": 0.81}, "C9": {"Vzz_1e21_V_per_m2": -3.37, "asymmetry": 0.93}, "C10": {"Vzz_1e21_V_per_m2": 0.69, "asymmetry": 0.95}, "C11": {"Vzz_1e21_V_per_m2": 3.28, "asymmetry": 0.1}, "C12": {"Vzz_1e21_V_per_m2": -0.65, "asymmetry": 0.67}, "C13": {"Vzz_1e21_V_per_m2": 3.25, "asymmetry": 0.1}, "C14": {"Vzz_1e21_V_per_m2": 5.26, "asymmetry": 0.21}, "C15": {"Vzz_1e21_V_per_m2": 0.69, "asymmetry": 0.76}, "C16": {"Vzz_1e21_V_per_m2": -0.64, "asymmetry": 0.78}, "C17": {"Vzz_1e21_V_per_m2": 5.05, "asymmetry": 0.06}, "H1": {"Vzz_1e21_V_per_m2": 2.76, "asymmetry": 0.03, "isotope": "2H", "quadrupole_coupling_size_MHz": 0.191, "highest_NQR_line_MHz": 0.144}, "H2": {"Vzz_1e21_V_per_m2": 2.79, "asymmetry": 0.0, "isotope": "2H", "quadrupole_coupling_size_MHz": 0.193, "highest_NQR_line_MHz": 0.145}, "H3": {"Vzz_1e21_V_per_m2": 2.86, "asymmetry": 0.05, "isotope": "2H", "quadrupole_coupling_size_MHz": 0.198, "highest_NQR_line_MHz": 0.151}, "H4": {"Vzz_1e21_V_per_m2": 2.77, "asymmetry": 0.02, "isotope": "2H", "quadrupole_coupling_size_MHz": 0.192, "highest_NQR_line_MHz": 0.144}, "H5": {"Vzz_1e21_V_per_m2": 2.82, "asymmetry": 0.0, "isotope": "2H", "quadrupole_coupling_size_MHz": 0.195, "highest_NQR_line_MHz": 0.146}, "H6": {"Vzz_1e21_V_per_m2": 2.81, "asymmetry": 0.01, "isotope": "2H", "quadrupole_coupling_size_MHz": 0.194, "highest_NQR_line_MHz": 0.146}, "H7": {"Vzz_1e21_V_per_m2": 2.87, "asymmetry": 0.06, "isotope": "2H", "quadrupole_coupling_size_MHz": 0.198, "highest_NQR_line_MHz": 0.152}, "H8": {"Vzz_1e21_V_per_m2": 2.81, "asymmetry": 0.03, "isotope": "2H", "quadrupole_coupling_size_MHz": 0.194, "highest_NQR_line_MHz": 0.147}, "H9": {"Vzz_1e21_V_per_m2": 2.76, "asymmetry": 0.0, "isotope": "2H", "quadrupole_coupling_size_MHz": 0.191, "highest_NQR_line_MHz": 0.143}, "H10": {"Vzz_1e21_V_per_m2": 2.74, "asymmetry": 0.0, "isotope": "2H", "quadrupole_coupling_size_MHz": 0.19, "highest_NQR_line_MHz": 0.142}, "H11": {"Vzz_1e21_V_per_m2": 2.9, "asymmetry": 0.04, "isotope": "2H", "quadrupole_coupling_size_MHz": 0.2, "highest_NQR_line_MHz": 0.152}, "H12": {"Vzz_1e21_V_per_m2": 2.79, "asymmetry": 0.01, "isotope": "2H", "quadrupole_coupling_size_MHz": 0.193, "highest_NQR_line_MHz": 0.145}, "H13": {"Vzz_1e21_V_per_m2": 2.69, "asymmetry": 0.09, "isotope": "2H", "quadrupole_coupling_size_MHz": 0.186, "highest_NQR_line_MHz": 0.143}, "H14": {"Vzz_1e21_V_per_m2": 2.89, "asymmetry": 0.04, "isotope": "2H", "quadrupole_coupling_size_MHz": 0.2, "highest_NQR_line_MHz": 0.152}, "H15": {"Vzz_1e21_V_per_m2": 2.86, "asymmetry": 0.05, "isotope": "2H", "quadrupole_coupling_size_MHz": 0.197, "highest_NQR_line_MHz": 0.15}, "H16": {"Vzz_1e21_V_per_m2": 2.79, "asymmetry": 0.01, "isotope": "2H", "quadrupole_coupling_size_MHz": 0.193, "highest_NQR_line_MHz": 0.145}, "H17": {"Vzz_1e21_V_per_m2": 2.76, "asymmetry": 0.1, "isotope": "2H", "quadrupole_coupling_size_MHz": 0.191, "highest_NQR_line_MHz": 0.148}, "H18": {"Vzz_1e21_V_per_m2": 2.86, "asymmetry": 0.02, "isotope": "2H", "quadrupole_coupling_size_MHz": 0.198, "highest_NQR_line_MHz": 0.149}, "H19": {"Vzz_1e21_V_per_m2": 2.78, "asymmetry": 0.01, "isotope": "2H", "quadrupole_coupling_size_MHz": 0.192, "highest_NQR_line_MHz": 0.144}, "H20": {"Vzz_1e21_V_per_m2": 2.71, "asymmetry": 0.09, "isotope": "2H", "quadrupole_coupling_size_MHz": 0.187, "highest_NQR_line_MHz": 0.145}, "O1": {"Vzz_1e21_V_per_m2": -14.9, "asymmetry": 0.0, "Vzz_axis": "at 89° to its shortest bond (to C)", "isotope": "17O", "quadrupole_coupling_size_MHz": 9.21, "highest_NQR_line_MHz": 2.76}, "O2": {"Vzz_1e21_V_per_m2": 15.4, "asymmetry": 0.37, "Vzz_axis": "at 35° to its shortest bond (to C)", "isotope": "17O", "quadrupole_coupling_size_MHz": 9.56, "highest_NQR_line_MHz": 2.8}, "O3": {"Vzz_1e21_V_per_m2": -18.3, "asymmetry": 0.32, "Vzz_axis": "at 90° to its shortest bond (to C)", "isotope": "17O", "quadrupole_coupling_size_MHz": 11.3, "highest_NQR_line_MHz": 3.33}}}, "ground_state": {"method": "r²SCAN+rVV10", "program": "dft", "energy_above_hull_meV_per_atom": 153, "magnetic_order": "none"}, "notes_on_the_results": {"notes": ["By Löwdin's projections, O1's p orbital along the axis of Vzz holds 1.82 electrons, and the two across it 1.48 each on average; O2's p orbital along the axis of Vzz holds 1.27 electrons, and the two across it 1.71 each on average; O3's p orbital along the axis of Vzz holds 1.86 electrons, and the two across it 1.43 each on average. These counts move charge from anions to cations, so they compare only between sites with like neighbours, and to about 0.03 electron. In our tests such counts followed large changes of a gradient, but not always those of about 10%.", "Where the asymmetry is near 1, Vzz's sign and axis say little.", "The remaining notes are on the crystal's structure and ground state.", "Its volume ends 6% smaller than in the measured structure from which it began. The calculation leaves out thermal and zero-point expansion."]}, "run_times": {"this_property": ["r²SCAN+rVV10 single point with electric field gradients (80 atoms, 72 k-points): 23 s on 16 vCPUs (AMD EPYC).", "r²SCAN+rVV10 single point (80 atoms, 72 k-points): 39 s on 16 vCPUs (AMD EPYC).", "Together these used 17 vCPU-minutes."]}}